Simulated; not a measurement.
{"material": "amorphous Ga₆₀Sn₄₀ oxide", "family": "amorphous oxide semiconductors", "design": {"base": "Sn", "second": "Ga", "second_percent": 60, "third": null, "third_percent": 0, "fourth": null, "fourth_percent": 0}, "nominal_atomic_percent": {"Ga": 22.22, "O": 62.96, "Sn": 14.81}, "method": "One cell of this glass, which learned potentials quenched from the melt and DFT then relaxed. One cell's values scatter about the glass's. Springs kept the hot anions from pairing. So fast a quench leaves more disorder than a real glass has, and the composition may really crystallise or unmix. VASP then calculated the cells in r²SCAN+rVV10 at one k-point, without spin. A cell counts as relaxed if no force is over 0.15 eV/Å. A learned potential proposes how the ions follow a strain or a field, and directions in which it slides are pinned. That can leave one cell's modulus a fifth too high. The moduli are Voigt's averages, an upper bound. Neighbours are counted within 1.32 times the cation's usual distance to its three nearest anions, and their means are over the cations. The mean bond length averages each kind of bond's median. The formation energy is from the elements' crystals and molecules, whose runs had their own cutoff and k-meshes, with no correction. The electrons' responses are plain r²SCAN's. The spectrum is of independent electrons on a finer mesh, with the empty bands raised by HSE06's shift. Tauc's line is fitted where α is 30,000 to 200,000 per cm, and no gap is given where it ends well below the cells' lowest transitions. The index is at 633 nm, from ε∞ in a finite field, with that spectrum's dispersion.", "check_against_measurements": {"summary": "Against measurements on dense films and bulk glasses of oxides and oxynitrides, this method's mean error, and its root-mean-square error in a change, were: density 1% low and 5% (45 cases); Young's modulus 18% low and 21% (29 cases); index 1% high and 3% (34 cases); dielectric constant κ 3% low and 37% (76 cases); Tauc gap 13% low and 23% (31 cases, and 1 with no value). Over amorphous materials of all sorts, they were 1% high and 2% for 50 bond lengths, and 1% high and 13% for 53 coordination numbers. No formation energy or thermal conductivity was compared.", "properties": {"density": {"bar": "met", "least_change_taken_as_resolved": "12%"}, "Young's modulus": {"bar": "missed, with an error in a change of 21% (23% among films), against a bar of 11% and 64% for predicting no change", "least_change_taken_as_resolved": "26%"}, "refractive index": {"bar": "missed, with an error in a change of 4.1% among films, against a bar of 3.5% and 19% for predicting no change", "least_change_taken_as_resolved": "7%"}, "dielectric constant κ": {"bar": "missed, with an error in a change of 37% (45% among films), against a bar of 15% and 90% for predicting no change", "least_change_taken_as_resolved": "57%"}, "mean bond length": {"bar": "missed, with an error in a change of 2.7% among films, against a bar of 2% and 22% for predicting no change", "least_change_taken_as_resolved": "4%"}, "mean coordination number": {"bar": "missed, with an error in a change of 13% (15% among films), against a bar of 10% and 69% for predicting no change", "least_change_taken_as_resolved": "17%"}}}, "atoms_in_the_cell": {"Ga": 22, "O": 63, "Sn": 15}, "density_g_per_cm3": 5.888, "youngs_modulus_gpa": 138.903, "mean_coordination": 5.162, "mean_bond_length_angstrom": 1.972, "formation_energy_ev_per_atom": -1.91, "bulk_modulus_gpa": 120.976, "shear_modulus_gpa": 53.072, "failures": [], "structure_from_the_learned_potential": {"cubic_cell_side_angstrom": 10.702, "positions_angstrom": {"Ga": [[7.501, 5.261, 0.885], [0.327, 5.03, 1.519], [7.496, 2.683, 7.806], [9.499, 0.187, 3.351], [0.994, 9.575, 9.274], [5.937, 10.358, 10.611], [1.716, 9.742, 3.79], [8.441, 5.747, 3.842], [3.02, 4.129, 7.466], [3.351, 4.849, 3.883], [5.546, 6.694, 3.344], [4.186, 5.597, 0.61], [5.516, 3.017, 10.648], [3.022, 10.47, 0.819], [10.379, 1.553, 8.227], [2.23, 2.91, 10.372], [3.399, 7.887, 5.72], [1.411, 0.277, 6.303], [6.341, 8.694, 7.393], [7.702, 8.442, 1.45], [6.783, 0.667, 5.645], [6.358, 4.118, 5.123]], "O": [[3.095, 2.665, 8.677], [4.142, 5.933, 2.377], [4.135, 5.386, 8.133], [9.283, 3.86, 7.344], [6.66, 3.569, 9.285], [0.077, 4.67, 5.288], [5.825, 0.353, 1.836], [3.221, 10.025, 2.652], [3.183, 0.9, 6.627], [8.73, 1.814, 9.099], [6.971, 9.49, 5.838], [3.913, 3.802, 0.26], [0.535, 10.655, 2.482], [7.434, 9.358, 10.566], [0.416, 1.963, 6.584], [9.96, 6.008, 2.909], [6.899, 7.111, 8.361], [5.937, 5.659, 10.593], [5.491, 9.816, 8.66], [8.493, 8.919, 7.694], [5.038, 0.245, 4.79], [3.411, 3.653, 5.752], [0.493, 2.078, 9.823], [9.126, 9.114, 2.372], [5.15, 5.352, 4.602], [1.471, 5.122, 7.899], [4.456, 8.052, 7.245], [10.06, 6.506, 8.799], [9.119, 4.437, 0.518], [8.294, 6.993, 0.452], [7.912, 7.024, 5.026], [3.315, 6.834, 10.258], [8.133, 4.004, 4.446], [1.822, 8.033, 8.569], [1.436, 4.599, 10.633], [10.227, 1.938, 3.852], [2.469, 1.516, 0.982], [1.673, 9.348, 0.337], [8.227, 1.724, 6.31], [6.21, 8.287, 2.447], [2.591, 6.316, 5.136], [1.973, 0.895, 4.45], [0.274, 3.107, 1.614], [6.615, 3.347, 1.382], [0.38, 10.532, 7.855], [4.432, 9.323, 0.296], [1.659, 5.09, 2.96], [6.674, 4.251, 6.897], [5.235, 1.294, 10.075], [5.904, 1.53, 7.192], [10.092, 9.073, 10.187], [7.091, 5.828, 2.602], [8.65, 1.325, 1.586], [1.077, 8.112, 3.155], [2.117, 9.259, 5.561], [2.909, 10.419, 9.137], [10.512, 7.199, 5.913], [3.142, 2.931, 3.307], [4.643, 8.089, 4.356], [10.059, 9.985, 4.955], [0.501, 6.78, 0.69], [7.696, 0.534, 3.919], [5.828, 2.545, 4.295]], "Sn": [[3.816, 1.87, 4.922], [4.279, 0.982, 8.276], [1.371, 1.948, 2.768], [9.665, 2.929, 5.475], [6.955, 1.856, 2.629], [8.64, 7.91, 9.389], [0.79, 6.385, 4.224], [10.37, 5.505, 7.089], [5.09, 9.716, 3.244], [3.78, 8.522, 9.159], [1.387, 6.321, 9.609], [0.14, 8.63, 1.407], [6.01, 5.324, 8.493], [9.531, 2.507, 0.235], [8.925, 8.585, 5.746]]}}, "structure_relaxed_by_dft": {"cubic_cell_side_angstrom": 10.682, "positions_angstrom": {"Ga": [[7.481, 5.244, 0.886], [0.312, 5.017, 1.503], [7.482, 2.687, 7.798], [9.487, 0.185, 3.332], [1.0, 9.569, 9.256], [5.942, 10.346, 10.589], [1.728, 9.713, 3.779], [8.424, 5.734, 3.844], [2.995, 4.126, 7.445], [3.346, 4.828, 3.875], [5.528, 6.686, 3.352], [4.159, 5.594, 0.621], [5.496, 3.018, 10.642], [3.035, 10.446, 0.805], [10.346, 1.541, 8.196], [2.22, 2.903, 10.35], [3.385, 7.855, 5.724], [1.387, 0.261, 6.275], [6.335, 8.685, 7.366], [7.695, 8.414, 1.456], [6.769, 0.675, 5.638], [6.347, 4.108, 5.119]], "O": [[3.099, 2.668, 8.661], [4.112, 5.938, 2.389], [4.117, 5.383, 8.115], [9.263, 3.85, 7.337], [6.645, 3.574, 9.281], [0.065, 4.662, 5.273], [5.812, 0.369, 1.84], [3.233, 10.014, 2.647], [3.166, 0.889, 6.621], [8.698, 1.798, 9.084], [6.966, 9.471, 5.801], [3.889, 3.794, 0.288], [0.541, 10.63, 2.455], [7.444, 9.35, 10.549], [0.425, 1.967, 6.56], [9.936, 6.002, 2.893], [6.891, 7.104, 8.35], [5.911, 5.666, 10.579], [5.49, 9.817, 8.633], [8.479, 8.921, 7.675], [5.022, 0.232, 4.802], [3.382, 3.639, 5.73], [0.495, 2.054, 9.791], [9.117, 9.086, 2.395], [5.135, 5.343, 4.612], [1.453, 5.123, 7.871], [4.459, 8.025, 7.24], [10.029, 6.509, 8.774], [9.104, 4.425, 0.494], [8.284, 6.971, 0.449], [7.908, 7.002, 5.053], [3.296, 6.826, 10.242], [8.117, 3.97, 4.418], [1.824, 8.023, 8.536], [1.421, 4.592, 10.594], [10.22, 1.937, 3.831], [2.467, 1.51, 0.975], [1.689, 9.308, 0.34], [8.223, 1.717, 6.301], [6.202, 8.276, 2.45], [2.581, 6.285, 5.135], [1.969, 0.886, 4.437], [0.271, 3.088, 1.595], [6.605, 3.36, 1.395], [0.364, 10.499, 7.826], [4.446, 9.286, 0.294], [1.645, 5.05, 2.952], [6.672, 4.265, 6.893], [5.215, 1.297, 10.065], [5.884, 1.555, 7.173], [10.077, 9.068, 10.174], [7.071, 5.825, 2.604], [8.627, 1.316, 1.575], [1.089, 8.081, 3.146], [2.11, 9.228, 5.559], [2.906, 10.404, 9.138], [10.499, 7.195, 5.902], [3.153, 2.908, 3.29], [4.632, 8.079, 4.362], [10.075, 9.983, 4.952], [0.493, 6.772, 0.679], [7.689, 0.533, 3.911], [5.816, 2.524, 4.304]], "Sn": [[3.801, 1.855, 4.919], [4.27, 0.986, 8.26], [1.379, 1.943, 2.75], [9.654, 2.918, 5.454], [6.95, 1.864, 2.633], [8.622, 7.915, 9.375], [0.789, 6.362, 4.212], [10.332, 5.501, 7.072], [5.093, 9.701, 3.25], [3.779, 8.5, 9.143], [1.375, 6.319, 9.583], [0.147, 8.616, 1.408], [5.992, 5.327, 8.483], [9.513, 2.492, 0.223], [8.928, 8.584, 5.736]]}}, "run_times": ["melt and quench on the learned potential PET-MAD-S 1.6 (with VASP's single points, to correct its pressure), 6 runs (97 to 100 atoms): 1,866 to 4,691 s each on 16 vCPUs (AMD EPYC, Intel Xeon).", "r²SCAN+rVV10 relaxation in VASP, 6 runs (97 to 100 atoms): 570 to 1,600 s each on 16 vCPUs (AMD EPYC, Intel Xeon).", "r²SCAN response to a field in VASP, 4 runs (97 to 100 atoms): 1,755 to 3,491 s each on 16 vCPUs (AMD EPYC, Intel Xeon).", "r²SCAN+rVV10 force constants in VASP, 4 runs (97 to 100 atoms): 1,611 to 1,806 s each on 16 vCPUs (AMD EPYC).", "r²SCAN+rVV10 elastic constants in VASP, 6 runs (97 to 100 atoms): 2,476 to 2,940 s each on 16 vCPUs (AMD EPYC).", "HSE06 levels in VASP, 4 runs (97 to 100 atoms): 246 to 396 s each on 16 vCPUs (AMD EPYC).", "r²SCAN optical spectrum in VASP, 4 runs (97 to 100 atoms): 2,140 to 2,613 s each on 16 vCPUs (AMD EPYC)."]}